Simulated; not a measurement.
{"formula": "Nd3Co13B2", "space_group": "P6/mmm", "property": "orbital make-up of the electronic states", "method": {"name": "r²SCAN, with Löwdin's projections of the states", "program": "our DFT code", "known_error": "In our tests on 61 crystals, our DFT code and VASP agreed within 0.05 eV on a centre and 1 point on a share nine times in ten, but another choice of orbitals often changes a share by 10 to 60% of itself, and typically moves a centre by 0.1 eV, or by 0.3 for an early metal's d and 0.7 for a metal's p."}, "notes": ["Our DFT code projects the states on free atoms' orbitals, made orthogonal by Löwdin's method, and our own script averages over energy, so counts and shares are approximate.", "A shell's centre is the mean energy of the middle 80% of its filled states, over all its element's atoms, and its marks are the means around their 10% and 90% points. Its count includes its share of the bonds, so a formally empty shell has one too.", "Energies are from the Fermi level, and states are counted down to −12 eV, or −17 for Nd 5d and B 2p. A shell may have gaps between its marks, so its centre is a mean and needn't be a level. Weight in a distant band can pull a mark far out, and the centre too.", "Densities of states are of both spins, and are converged to about 5%, except beside narrow peaks and in dips. Those at the Fermi level are averaged over about 0.1 eV, so beside a steep edge they take in its tail.", "The rest of the states lies in shells that aren't named, such as most elements' outer s, or in no orbital, as between the atoms. Most metals' empty p shells aren't projected on, so their neighbours' counts and shares take in part of that weight.", "The d shell of Nd is wide enough to take in part of the neighbours' states, so its weight in the filled states and at the Fermi level can be too high.", "The remaining notes are on the crystal's structure and ground state.", "Nd is calculated as trivalent, with its 4f electrons held in the core, so their moment and levels are left out. Its PAW file is pslibrary's, regenerated with an added f projector that was set by agreement with VASP.", "r²SCAN puts the magnetic metals Cr, Fe and Co too low in energy beside many of their compounds, so one that has been made can seem unstable, most of all where that element is among its competing phases.", "r²SCAN can give a metal moments that are too large, or that the real one lacks, and can choose the wrong order."], "caution": "The crystal's structure or ground state is in some doubt; see the notes after the results.", "values": {"filled_shells": {"Nd 5d": {"electrons_per_atom": 2.5, "centre_eV": -2.86, "lower_mark_eV": -5.7, "upper_mark_eV": -0.6}, "Co 3d": {"electrons_per_atom": 7.8, "centre_eV": -2.57, "lower_mark_eV": -4.5, "upper_mark_eV": -0.8}, "B 2p": {"electrons_per_atom": 2.7, "centre_eV": -3.96, "lower_mark_eV": -6.1, "upper_mark_eV": -1.3}}, "states_at_the_fermi_level_per_eV_per_atom": 0.89, "mean_states_per_eV_per_atom_in_ranges_from_the_fermi_level": {"−1.5 to 0 eV": 0.95, "−0.3 to 0 eV": 0.77, "0 to 0.3 eV": 1.1, "0 to 1.5 eV": 0.92}, "shares_at_the_fermi_level_percent": {"Co 3d": 80, "Nd 5d": 8, "B 2p": 3, "the rest": 9}, "states_at_the_fermi_level_per_eV_per_atom_of_its_element": {"Nd 5d": 0.42, "Co 3d": 0.98, "B 2p": 0.24}}, "structure": {"cell": {"a": 5.101, "c": 10.603}, "sites": [["Nd", "1a", 0, 0, 0], ["Nd", "2e", 0, 0, 0.3215], ["Co", "3g", 0.5, 0, 0.5], ["Co", "4h", "1/3", "2/3", 0.3219], ["Co", "6i", 0.5, 0, 0.1364], ["B", "2c", "1/3", "2/3", 0]], "relaxed_in": "r²SCAN", "starting_structure": "a measured one from the Crystallography Open Database"}, "ground_state": {"method": "r²SCAN", "program": "our DFT code", "energy_above_hull_meV_per_atom": 66, "magnetic_order_without_4f_moments": "ferromagnetic", "kind_of_order_is_decided_in_this_method": false}, "notes_on_the_results": {"notes": ["Within 1.5 eV of the Fermi level the density of states, per eV and atom and averaged over about 0.1 eV, is highest (1.49) at the lower end of that range. Within 1.5 eV of the Fermi level it is lowest (0.54) at the upper end of that range.", "The remaining notes are on the crystal's structure and ground state.", "The magnetic order is undecided, since the lowest states are too close to rank with confidence."]}, "run_times": {"this_property": ["Our DFT code, r²SCAN single point with density of states (18 atoms, 256 k-points, 1,575-point k-mesh for the density of states, spin-polarised): 90 s on 16 vCPUs (AMD EPYC)."]}}